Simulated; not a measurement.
{"defect": "a vacancy of O", "passivant": "H", "place": "0.1 Å into the amorphous Al₂O₃ from interface 1, amorphous HfO₂ under amorphous Al₂O₃", "stack": "amorphous HfO₂ on amorphous Al₂O₃", "series": ["the passivants of one O vacancy (at O221, a vacancy of O) in a stack of amorphous HfO₂ on amorphous Al₂O₃, by the passivant", "H at the O vacancy of amorphous HfO₂ in a stack of amorphous HfO₂ on amorphous Al₂O₃, by its depth at interface 1, amorphous HfO₂ under amorphous Al₂O₃", "H, at the vacancy that O221 leaves in a stack of amorphous HfO₂ on amorphous Al₂O₃, and in stacks made from the same glass, by the share of Zr among Hf and Zr"], "model": "The clean cell has 250 atoms and is 11.0 × 11.0 Å in the plane. It repeats 12 Å of amorphous HfO₂ and 11 Å of amorphous Al₂O₃, with no vacuum. The periodic stack has 12 Å of amorphous HfO₂ and 11 Å of amorphous Al₂O₃, with two abrupt interfaces and no hydrogen. Both glasses were melted and quenched together, with walls to keep their cations from mixing, on the learned potential NEP89, and then annealed on the learned potential PET-MAD, while a restraint kept the layers from polarising along the normal. This one was chosen from 8 that r²SCAN relaxed, by their energies, gaps, built-in fields and odd coordinations. r²SCAN aged it by keeping whichever of 210 local disturbances lowered it, and relaxed its atoms and its period at a fixed area. It is one model of many possible local structures.", "method": "Plane-wave PAW DFT in our DFT code, with waves that fade out about a cutoff of 510 eV and end at 561, the one k-point (¼, ¼, ¼) and 0.01 eV of Gaussian smearing. The meta-GGA r²SCAN and the screened hybrid HSE06 each relaxed all the atoms, at a fixed lattice. The learned potential PET-MAD, which knows no charge, relaxed 38 starts of the bare defect and 46 with the passivant, and proposed their forms. Rough neutral single points, and then the relaxed states' orbitals, suggested which charges could be stable with the Fermi level between about -0.2 and 5.6 eV on HSE06's scale below. No charge past ±4 was tried, nor past ±2 in a cell that differs from the clean one only by an O atom or an added H. r²SCAN relaxed the likeliest forms, and any that were built by rule, with the charge +2, +1, 0, −1 or −2 when bare and +4, +3, +2, +1, 0 or −1 with the passivant. In each charge that the bare defect or the passivated one held, it also relaxed any new form among the lowest two that another learned potential found from those forms and 32 or more distortions. For the bare and the passivated defect that search had two rounds, whose starts and forms are counted together, repeats included. The second had more and other distortions, and handed up to twice as many forms to r²SCAN. In the end, in the model of the images, one Gaussian and its dipole were replaced, unless that gave a lower energy, by three Gaussian charges of either sign, at the defect's centre and 4 Å above and below it, which add up to its own and are fitted to the far atoms' potential. The forms were then ranked again. HSE06 relaxed the lowest of them, and further starts. Each charge's lowest state was then solved again with a free spin and a search for lower electronic states. A charge counts only if it stays at the defect, and its periodic images are removed by this study's own solution of Komsa and Pasquarello's model for layered dielectrics. The single points are only of the charges that HSE06 holds. So small a cell can't show a shallow level. A layer's band edges are calculated apart, in the same functional on a k-mesh, and lined up by the potential at its inner atoms. They are the bulk material's, and lack a thin layer's confinement, though a monolayer's are those of the lone sheet. A crystal's have r²SCAN's shift from spin–orbit coupling, which nothing else has, and a glass's lie in the tails of its bands. No energy has vibrations or temperature.", "known_errors": "Against 10 measured activation energies of H₂'s reaction with dangling bonds and of the H's loss, with zero-point terms, HSE06 was 0.35 eV off on average (16% of their size). That missed our marks, but beat predicting no change between like cases. The others' mean misses were: HISS 0.36 eV (17%), r²SCAN 0.39 eV (18%). At the Si and Ge of a channel, its barriers counted from H₂ in the gas were on average 0.33 eV too low (21%), and its energies to free an H atom 0.48 eV too high (18%). Some of the measured barriers count from H₂ dissolved in the oxide, which could move that first error by 0.1 eV (6%) either way. Those are all in Si, SiGe, SiC or SiO₂, and no other material's, passivant's or step's energy was checked. r²SCAN's anharmonic X–H stretches were on average 2.6% from 12 measured ones, some of them on free surfaces. That failed our check, as it did no better between like cases than predicting no change. Against 10 measured levels of dangling bonds at Si and SiC under SiO₂, HSE06 was 0.58 eV off on average (28% of the gap). That failed our check, as it did no better between like cases than predicting no change. On Si its +1/0 levels were on average 0.31 eV too low (28%), and its 0/−1 levels 0.13 eV too high (12%). On SiC those of a C adatom over a second-layer C, which may not be the measured centre, were 2.01 eV too high (62%). Against 46 measured levels of main-group defects in bulk crystals, placed in the middle of such stacks' channels, HSE06 gave a value for 43, and was 0.13 eV off on average (7% of the gap). That missed our marks, but beat predicting no change between like cases. Against 24 measured levels of transition metals placed likewise, HSE06 was 0.18 eV off on average (13% of the gap). That passed our check. Against 9 measured levels in insulators, which are less surely assigned, HSE06 gave a value for 7, and was 0.54 eV off on average (8% of the insulator's calculated gap), mostly too low. That missed our marks, but beat predicting no change between like cases. Against 36 measured valence offsets at insulators, HSE06 was 0.73 eV off on average (36% of their size), mostly too low. That missed our marks, but beat predicting no change between like cases. HSE06's isotropic hyperfine couplings were a median of 22% from 9 measured ones. That missed our marks, but beat predicting no change between like cases. This stack's HSE06 barrier for electrons from amorphous HfO₂ into amorphous Al₂O₃, as a mean over its interfaces, is 0.35 eV (126%) under the difference of their measured barriers on Si, and has the opposite sign, so which side's band edge is the higher is probably wrong here. A 4×4 k-mesh moved r²SCAN's formation energies of seven defects by up to 0.03 eV (about 1%) in a stack on Si that is 12 Å wide, and a Si vacancy's by 0.18 eV (about 5%) in one of 11 Å. The search for forms had one round unless the method says two, and it can miss a lower one, above all in a glass. After one round, a harder search put some charge over 0.1 eV lower in r²SCAN in 18 of 70 random defects, by 0.55 eV on average (19% of those formation energies) and up to 1.3. After two, a third round did so in 8 of 50 others, by 0.47 eV on average (23% of those formation energies) and up to 1.0. A state with fewer than two unpaired electrons had our DFT code's light search for lower electronic states, and its standard one lowered none of 180 such states. In 139 defects, VASP's r²SCAN levels on the same structures differed by 0.02 eV on average (0.8% of the first layer's HSE06 gap). In 73 cases drawn at random, a wider search from another seed found a passivated form over 0.1 eV lower in r²SCAN for 21, by up to 3.44 eV (74% of its binding energy). In 69 cases, VASP's r²SCAN binding energy on the same structures differed by 0.03 eV on average (0.5%).", "notes": ["In HSE06's charge +4 the passivant has left the vacancy's neighbours, and bonds only to O82. The vacancy has itself moved or spread, so that charge's energies and levels include a rearrangement, which the bare defect's may lack. ", "In HSE06's charge +3 the passivant has left the vacancy's neighbours, and bonds only to O243. The vacancy has itself moved or spread, so that charge's energies and levels include a rearrangement, which the bare defect's may lack. ", "In HSE06's charge +2 the passivant has left the vacancy's neighbours, and bonds only to O82. The vacancy has itself moved or spread, so that charge's energies and levels include a rearrangement, which the bare defect's may lack. ", "The lone interstitial: In HSE06's charge +1 it brings the new bond O77–H251. In HSE06's charge −1 it brings the new bonds Hf8–H251, Hf31–H251 and Hf40–H251.", "Where a charge has rebonded, that goes into its binding and reaction energies too.", "In HSE06 the conduction band of amorphous Al₂O₃ reaches into the gap of amorphous HfO₂, to 5.29 eV, so a level or a Fermi level over that lies in that band.", "Bare: In HSE06's charge +2 every held start rebonded, so that the defect left the site at which it was made, or spread into the glass. A level to a charge that stayed includes that rearrangement, which needn't be undone when the carrier returns.", "Bare: In r²SCAN charge +1 lies 1.34 eV lower, by its relaxation alone, once the defect has moved to a site nearby, which isn't counted here.", "Bare: No vacancy was annealed. An ionic glass can close up around an ionised one, so charge +2 may reach lower forms, which would raise its levels. In two bulk cells of amorphous IGZO, anneals gained 0.5 to 0.9 eV, though much of that may have been the glass's own ageing.", "Bare: A level within about 1 eV of an edge of amorphous Al₂O₃ may be that of a carrier which the glass traps by itself, beside the defect.", "Bare: At a level outside the gap of amorphous HfO₂, one of the two charges would in time give its carrier to those bands. It stays at the defect here, since this thin cell's gap is wider or its own atoms hold it.", "With the passivant: In HSE06's charge +4 and +3 every held start rebonded, so that the defect left the site at which it was made, or spread into the glass. A level to a charge that stayed includes that rearrangement, which needn't be undone when the carrier returns.", "With the passivant: In r²SCAN charge +2 lies 0.17 eV lower, by its relaxation alone, once the defect has moved to a site nearby, which isn't counted here.", "With the passivant: In HSE06 these atoms have left their sites in the clean stack, by up to 1.7 Å: in charge +2, O50. The energies and levels of such a charge include that rearrangement.", "With the passivant: In charge +3 the atoms ended in different forms in HSE06 and r²SCAN, so part of their difference is one of structure.", "With the passivant: In HSE06's charge +2 the stack has rebonded well beyond the defect, and an atom over 5 Å away has moved by over 1 Å. Its energy and levels include that rearrangement.", "With the passivant: A level within about 1 eV of an edge of amorphous Al₂O₃ may be that of a carrier which the glass traps by itself, beside the defect.", "With the passivant: In charge +3 it lies 2.3 Å into the amorphous Al₂O₃ from interface 1, amorphous HfO₂ under amorphous Al₂O₃."], "conventions": "Edges, levels and orbitals count from each functional's own valence edge of amorphous HfO₂, where that layer comes nearest to the bare defect, though a lone interstitial inside that layer counts from the edge at its own place. A built-in field makes that edge vary with depth, which moves any energy that changes the charge. A binding energy is what it takes to remove the passivant, and a reaction energy is negative where passivation gives energy off. An energy at an edge or at mid-gap has the Fermi level there in amorphous HfO₂, and each defect in its lowest held charge. Atoms keep their numbers in the clean stack, added ones follow those, and z runs across the layers. Each near atom is at its periodic image nearest the defect, so a bond may cross the cell's edge. An IAO charge is an atom's charge in our DFT code's intrinsic atomic orbitals.", "band_edges_eV": {"HSE06": {"amorphous HfO₂": {"valence": 0.0, "conduction": 5.55}, "amorphous Al₂O₃": {"valence": -0.15, "conduction": 5.29}}, "HISS": {"amorphous HfO₂": {"valence": 0.0, "conduction": 6.36}, "amorphous Al₂O₃": {"valence": -0.23, "conduction": 6.28}}, "TASK": {"amorphous HfO₂": {"valence": 0.0, "conduction": 5.32}, "amorphous Al₂O₃": {"valence": -0.1, "conduction": 6.02}}, "r²SCAN": {"amorphous HfO₂": {"valence": 0.0, "conduction": 4.44}, "amorphous Al₂O₃": {"valence": -0.1, "conduction": 4.28}}}, "binding_energy_eV": {"against a free H atom": {"with both in charge +2": {"HSE06": -0.1, "HISS": -0.23, "r²SCAN": -0.04}, "with both in charge +1": {"HSE06": 3.67, "HISS": 3.78, "r²SCAN": 3.76}, "with both in charge 0": {"HSE06": 2.83, "HISS": 2.94, "r²SCAN": 3.0}, "with both in charge −1": {"HSE06": 3.16, "HISS": 3.2, "r²SCAN": 3.23}, "at the valence edge": {"HSE06": 5.22, "HISS": 6.23, "r²SCAN": 4.37}, "at mid-gap": {"HSE06": 2.34, "HISS": 2.55, "r²SCAN": 2.14}, "at the conduction edge": {"HSE06": 3.14, "HISS": 3.12, "r²SCAN": 3.23}}, "against interstitial H, as found at one place 5.8 Å into the amorphous HfO₂": {"at the valence edge, where HSE06 gives that the charge +1": {"HSE06": -0.48, "r²SCAN": -0.57}, "at mid-gap, where HSE06 gives that the charge +1": {"HSE06": -0.59, "r²SCAN": -0.57}, "at the conduction edge, where HSE06 gives that the charge −1": {"HSE06": 0.18, "r²SCAN": 0.49}}}, "reaction_energy_at_mid-gap_eV": {"exchanging atoms with H₂ molecules": {"HSE06": -0.07, "HISS": -0.29, "r²SCAN": 0.19}}, "effect on the gap of amorphous HfO₂": {"bare, it has a deep level in the gap, with a charge that has rebonded; with the passivant, it has a deep level in the gap, with a charge that has rebonded, but in charge +4 and +3 the passivant has left the vacancy, though the search didn't reach charge +5, which may be lower": ["HSE06", "HISS"], "bare, it has a deep level in the gap, with a charge that has rebonded; with the passivant, it has a deep level in the gap, with a charge that has rebonded, but in charge +3 the passivant has left the vacancy, though the search didn't reach charge +5, which may be lower": ["TASK", "r²SCAN"]}, "lowest_held_charges_as_the_Fermi_level_rises_through_that_gap": {"bare": {"HSE06": ["+2", "0", "−1", "−2"], "HISS": ["+2", "−1", "−2"], "TASK": ["+2", "−1", "−2"], "r²SCAN": ["+2", "0", "−1"]}, "passivated": {"HSE06": ["+4", "+3", "+1", "−1"], "HISS": ["+4", "+3", "+1", "−1"], "TASK": ["+3", "+1", "0", "−1"], "r²SCAN": ["+3", "+1", "−1"]}}, "charge_transition_levels_eV": {"bare": {"+2/+1, which are never the lowest together in HSE06": {"HSE06": 5.75, "HISS": 6.43, "TASK": 5.84, "r²SCAN": 4.94}, "+2/0": {"HSE06": 4.82, "HISS": 5.51, "TASK": 4.57, "r²SCAN": 4.03}, "+1/0, which are never the lowest together in HSE06": {"HSE06": 3.88, "HISS": 4.58, "TASK": 3.3, "r²SCAN": 3.13}, "0/−1": {"HSE06": 4.88, "HISS": 5.5, "TASK": 4.48, "r²SCAN": 4.06}, "−1/−2": {"HSE06": 5.53, "HISS": 6.28, "TASK": 5.17}}, "passivated": {"+4/+3": {"HSE06": 0.11, "HISS": 0.5, "TASK": -0.6, "r²SCAN": -0.55}, "+3/+2, which are never the lowest together in HSE06": {"HSE06": 5.22, "HISS": 5.95, "TASK": 4.94, "r²SCAN": 4.41}, "+3/+1": {"HSE06": 3.6, "HISS": 4.19, "TASK": 3.06, "r²SCAN": 2.77}, "+2/+1, which are never the lowest together in HSE06": {"HSE06": 1.98, "HISS": 2.43, "TASK": 1.19, "r²SCAN": 1.14}, "+1/0, which are never the lowest together in HSE06": {"HSE06": 4.73, "HISS": 5.42, "TASK": 4.23, "r²SCAN": 3.88}, "+1/−1": {"HSE06": 4.64, "HISS": 5.33, "TASK": 4.34, "r²SCAN": 3.86}, "0/−1, which are never the lowest together in HSE06": {"HSE06": 4.55, "HISS": 5.24, "TASK": 4.45, "r²SCAN": 3.84}}}, "agreement_of_the_functionals": {"spread_of_the_binding_energy_at_mid-gap": "0.41 eV, or 18% of HSE06's binding energy", "all_give_the_reaction_with_the_elements_one_sign": false}, "bare_at_mid-gap_in_HSE06": [{"charge": "+2", "net_spin_moment_mu_B": 0, "atoms": [{"atom": "Al123", "bonds_angstrom": {"O188": 1.827, "O100": 1.827, "O50": 1.86, "O116": 1.953, "O201": 2.017}, "iao_charge": 1.27, "iao_charge_in_the_clean_stack": 1.27}, {"atom": "Hf2", "bonds_angstrom": {"O226": 2.001, "O48": 2.004, "O247": 2.014, "O210": 2.057, "O50": 2.117}, "iao_charge": 1.61, "iao_charge_in_the_clean_stack": 1.58}, {"atom": "Hf15", "bonds_angstrom": {"O103": 1.976, "O44": 1.99, "O179": 1.998, "O50": 2.077, "O226": 2.169}, "iao_charge": 1.59, "iao_charge_in_the_clean_stack": 1.58}, {"atom": "Hf17", "bonds_angstrom": {"O197": 2.008, "O201": 2.046, "O85": 2.065, "O210": 2.12, "O81": 2.227, "O93": 2.352}, "iao_charge": 1.67, "iao_charge_in_the_clean_stack": 1.66}, {"atom": "O50", "bonds_angstrom": {"Al123": 1.86, "Hf15": 2.077, "Hf2": 2.117}, "bond_angles_degrees": [98.6, 116.3, 143.1], "iao_charge": -0.81, "iao_charge_in_the_clean_stack": -0.83}, {"atom": "Hf40", "bonds_angstrom": {"O90": 2.054, "O104": 2.054, "O89": 2.077, "O47": 2.102, "O179": 2.201, "O111": 2.243, "O226": 2.729}, "iao_charge": 1.58, "iao_charge_in_the_clean_stack": 1.58}], "distances_across_the_defect_angstrom": {"Hf2–Hf15": 3.18, "Al123–Hf2": 3.38, "Al123–Hf15": 3.74}, "new_bonds_angstrom": {"Hf8–O90": 2.28, "Hf40–O111": 2.24, "O50–Al123": 1.86}, "broken_bonds_angstrom": {"Hf17–O50": 3.42, "Hf40–O50": 4.82}, "largest_move_of_a_host_atom_angstrom": {"within 5 Å": 2.45, "beyond": 0.54}, "included_correction_for_periodic_images_eV": 0.24}], "passivated_in_HSE06": [{"charge": "+4", "net_spin_moment_mu_B": 1, "atoms": [{"atom": "H251", "bonds_angstrom": {"O82": 0.968}, "iao_charge": 0.4}, {"atom": "O116", "bonds_angstrom": {"Al140": 1.806, "Al152": 1.972}, "bond_angles_degrees": [113.7], "iao_charge": -0.53, "iao_charge_in_the_clean_stack": -0.91}, {"atom": "Hf8", "bonds_angstrom": {"O213": 1.978, "O77": 1.996, "O103": 2.061, "O41": 2.121, "O90": 2.185, "O226": 2.22}, "iao_charge": 1.56, "iao_charge_in_the_clean_stack": 1.58}, {"atom": "O82", "bonds_angstrom": {"H251": 0.968, "Al131": 1.741, "Hf22": 2.295}, "bond_angles_degrees": [105.6, 113.3, 115.4], "iao_charge": -0.79, "iao_charge_in_the_clean_stack": -0.86}, {"atom": "Hf13", "bonds_angstrom": {"O88": 1.993, "O83": 2.035, "O118": 2.068, "O74": 2.093, "O66": 2.165, "O216": 2.219}, "iao_charge": 1.6, "iao_charge_in_the_clean_stack": 1.6}, {"atom": "O44", "bonds_angstrom": {"Al156": 1.764, "Hf15": 1.96, "Hf27": 2.226}, "bond_angles_degrees": [106.9, 108.2, 115.0], "iao_charge": -0.79, "iao_charge_in_the_clean_stack": -0.81}, {"atom": "Hf17", "bonds_angstrom": {"O197": 1.983, "O85": 2.034, "O201": 2.1, "O210": 2.13, "O81": 2.23, "O93": 2.328}, "iao_charge": 1.67, "iao_charge_in_the_clean_stack": 1.66}, {"atom": "O50", "bonds_angstrom": {"Al123": 1.808, "Hf15": 2.073, "Hf2": 2.133}, "bond_angles_degrees": [97.2, 120.1, 140.9], "iao_charge": -0.83, "iao_charge_in_the_clean_stack": -0.83}], "new_bonds_angstrom": {"Hf8–O90": 2.18, "Hf22–O53": 2.35, "Hf22–O103": 2.65, "Hf40–O111": 2.12, "O50–Al123": 1.81, "O82–H251": 0.97, "O115–Al126": 2.13}, "broken_bonds_angstrom": {"Hf8–O82": 3.57, "Hf13–O44": 3.01, "Hf17–O50": 3.41, "Hf40–O50": 4.93, "Hf40–O226": 3.14, "O116–Al123": 2.49}, "largest_move_of_a_host_atom_angstrom": {"within 5 Å": 2.35, "beyond": 0.69}, "hirshfeld_spins": {"O116": 0.67, "O188": 0.21}, "hyperfine_couplings_MHz": [{"atom": "O116", "isotope": "O-17", "isotropic": -69.6, "principal_values": [-303.5, 47.2, 47.6]}, {"atom": "O188", "isotope": "O-17", "isotropic": -54.5, "principal_values": [-134.8, -14.4, -14.2]}, {"atom": "O228", "isotope": "O-17", "isotropic": -16.1, "principal_values": [-36.7, -5.8, -5.7]}, {"atom": "Al140", "isotope": "Al-27", "isotropic": -30.4, "principal_values": [-32.4, -31.8, -27.1]}], "localised_orbitals": [{"eV": 1.52, "spin": "down", "filling": 0.0, "share_on_the_near_atoms": 0.7, "largest_shares": {"O116": 0.63, "O188": 0.21}}], "included_correction_for_periodic_images_eV": 1.03}, {"charge": "+3", "net_spin_moment_mu_B": 0, "atoms": [{"atom": "H251", "bonds_angstrom": {"O243": 0.992}, "iao_charge": 0.39}, {"atom": "Hf17", "bonds_angstrom": {"O197": 2.01, "O85": 2.033, "O210": 2.097, "O201": 2.121, "O93": 2.273, "O81": 2.284}, "iao_charge": 1.67, "iao_charge_in_the_clean_stack": 1.66}, {"atom": "O50", "bonds_angstrom": {"Al123": 1.844, "Hf15": 2.092, "Hf2": 2.136}, "bond_angles_degrees": [98.3, 115.8, 144.9], "iao_charge": -0.82, "iao_charge_in_the_clean_stack": -0.83}, {"atom": "Hf40", "bonds_angstrom": {"O90": 2.051, "O104": 2.056, "O89": 2.072, "O47": 2.102, "O111": 2.206, "O179": 2.213, "O226": 2.812}, "iao_charge": 1.59, "iao_charge_in_the_clean_stack": 1.58}, {"atom": "Al130", "bonds_angstrom": {"O231": 1.742, "O206": 1.755, "O69": 1.766, "O181": 1.798}, "bond_angles_degrees": [86.3, 102.2, 105.8, 108.2, 109.0, 140.0], "iao_charge": 1.39, "iao_charge_in_the_clean_stack": 1.35}, {"atom": "O243", "bonds_angstrom": {"H251": 0.992, "Al157": 1.834, "Al127": 1.847}, "bond_angles_degrees": [102.8, 108.4, 148.8], "iao_charge": -0.79, "iao_charge_in_the_clean_stack": -0.9}], "new_bonds_angstrom": {"Hf8–O90": 2.26, "Hf40–O111": 2.21, "O50–Al123": 1.84, "O243–H251": 0.99}, "broken_bonds_angstrom": {"Hf17–O50": 3.38, "Hf40–O50": 4.86, "Al130–O243": 3.09}, "largest_move_of_a_host_atom_angstrom": {"within 5 Å": 2.43, "beyond": 0.58}, "included_correction_for_periodic_images_eV": 0.69, "near_atoms_angstrom": {"O50": [-0.16, 0.22, -0.31], "Al123": [-0.46, 0.73, 1.43], "Hf2": [1.51, 1.15, -1.27], "Hf15": [-0.97, -0.74, -1.98], "O116": [1.16, 0.01, 2.2], "O201": [-2.19, 1.66, 0.73], "O245": [-2.52, -1.08, 0.94], "O100": [0.33, 2.35, 1.73], "O226": [0.81, 0.15, -2.84], "O210": [0.25, 2.77, -1.23], "O247": [3.05, 0.6, -0.08], "O188": [-1.25, -0.02, 2.9], "O82": [2.31, -1.8, -1.23], "O208": [-1.01, -3.0, 1.24], "O103": [0.02, -2.34, -2.58], "Al131": [3.33, -1.17, -0.02], "Hf17": [-1.73, 3.19, -0.66], "O179": [-1.65, -0.24, -3.79], "H251": [-2.73, 2.64, 2.05], "O85": [-2.94, 2.62, -2.19], "O81": [-1.07, 4.62, 1.0], "O104": [0.47, 2.83, -4.34], "O243": [-2.94, 3.35, 2.71], "O93": [-1.08, 4.52, -2.38], "Hf40": [-0.56, 1.2, -5.06], "O197": [-3.27, 4.32, -0.04], "O90": [0.7, -0.34, -5.53], "O47": [-2.33, 2.33, -4.91], "Al127": [-2.86, 4.89, 1.69], "Al157": [-3.16, 2.56, 4.35], "O89": [-1.83, 0.14, -6.3], "O206": [5.04, 3.37, 3.44], "O111": [-0.04, 2.29, -6.91], "O69": [-3.84, 3.96, 5.26], "O181": [-4.71, -4.63, 4.21], "Al130": [-5.2, 4.65, 4.38], "O231": [4.68, 5.21, 5.59]}}, {"charge": "+2", "net_spin_moment_mu_B": 1, "atoms": [{"atom": "H251", "bonds_angstrom": {"O82": 0.987}, "iao_charge": 0.36}, {"atom": "Hf2", "bonds_angstrom": {"O48": 2.008, "O226": 2.019, "O210": 2.055, "O247": 2.088, "O50": 2.147}, "iao_charge": 1.42, "iao_charge_in_the_clean_stack": 1.58}, {"atom": "Hf8", "bonds_angstrom": {"O77": 1.993, "O213": 2.027, "O103": 2.071, "O41": 2.081, "O90": 2.183, "O226": 2.451}, "iao_charge": 1.57, "iao_charge_in_the_clean_stack": 1.58}, {"atom": "O82", "bonds_angstrom": {"H251": 0.987, "Al131": 1.748, "Hf22": 2.169}, "bond_angles_degrees": [95.7, 110.2, 151.9], "iao_charge": -0.8, "iao_charge_in_the_clean_stack": -0.86}, {"atom": "Hf17", "bonds_angstrom": {"O197": 2.016, "O85": 2.042, "O210": 2.136, "O201": 2.161, "O50": 2.194, "O81": 2.242}, "iao_charge": 1.67, "iao_charge_in_the_clean_stack": 1.66}, {"atom": "O93", "bonds_angstrom": {"Hf23": 1.999, "Hf27": 2.117, "Hf12": 2.205}, "bond_angles_degrees": [106.4, 112.6, 128.6], "iao_charge": -0.75, "iao_charge_in_the_clean_stack": -0.78}, {"atom": "Hf28", "bonds_angstrom": {"O222": 1.927, "O58": 2.005, "O57": 2.048, "O79": 2.116, "O89": 2.127, "O90": 2.519}, "iao_charge": 1.57, "iao_charge_in_the_clean_stack": 1.58}, {"atom": "O184", "bonds_angstrom": {"Hf3": 1.993, "Hf37": 2.001, "Hf36": 2.478}, "bond_angles_degrees": [87.8, 112.3, 139.8], "iao_charge": -0.74, "iao_charge_in_the_clean_stack": -0.73}], "new_bonds_angstrom": {"Hf8–O90": 2.18, "Hf15–O66": 2.23, "Hf15–O245": 2.62, "Hf22–O53": 2.47, "Hf36–O184": 2.48, "Hf40–O111": 2.43, "O50–Al123": 1.93, "O82–H251": 0.99, "O88–Al158": 1.82, "O115–Al126": 2.12, "O116–Al131": 1.81, "Al123–O245": 1.85, "Al133–O232": 1.83, "Al158–O238": 1.86}, "broken_bonds_angstrom": {"Hf8–O82": 3.39, "Hf17–O93": 2.92, "Hf28–O184": 3.02, "Hf36–O52": 2.86, "Hf40–O50": 4.29, "O66–Al158": 2.4, "O88–Al131": 3.82, "O116–Al123": 2.86, "Al124–O232": 2.66, "Al158–O245": 3.23}, "largest_move_of_a_host_atom_angstrom": {"within 5 Å": 1.69, "beyond": 1.3}, "hirshfeld_spins": {"Hf2": 0.29, "Hf15": 0.16, "Al131": 0.14, "O82": 0.05}, "hyperfine_couplings_MHz": [{"atom": "Hf2", "isotope": "Hf-177", "isotropic": 98.0, "principal_values": [80.7, 86.8, 126.5]}, {"atom": "Al131", "isotope": "Al-27", "isotropic": 49.3, "principal_values": [40.1, 40.5, 67.2]}, {"atom": "O82", "isotope": "O-17", "isotropic": -52.7, "principal_values": [-66.9, -45.9, -45.3]}, {"atom": "Hf15", "isotope": "Hf-177", "isotropic": 38.3, "principal_values": [32.2, 36.1, 46.5]}], "localised_orbitals": [{"eV": 3.02, "spin": "up", "filling": 1.0, "share_on_the_near_atoms": 0.76, "largest_shares": {"Hf2": 0.21, "H251": 0.13, "Al131": 0.12, "O50": 0.1}}], "included_correction_for_periodic_images_eV": 0.22}, {"charge": "+1", "net_spin_moment_mu_B": 0, "atoms": [{"atom": "H251", "bonds_angstrom": {"Al123": 1.722, "Hf2": 2.205}, "bond_angles_degrees": [116.5], "iao_charge": -0.29}, {"atom": "Hf40", "bonds_angstrom": {"O90": 1.996, "O104": 2.067, "O47": 2.072, "O89": 2.095, "O111": 2.145, "O179": 2.248}, "iao_charge": 1.57, "iao_charge_in_the_clean_stack": 1.58}, {"atom": "O50", "bonds_angstrom": {"Hf15": 2.001, "Hf17": 2.111, "Hf2": 2.211}, "bond_angles_degrees": [97.6, 105.1, 151.6], "iao_charge": -0.77, "iao_charge_in_the_clean_stack": -0.83}, {"atom": "O226", "bonds_angstrom": {"Hf2": 2.011, "Hf8": 2.13, "Hf15": 2.134}, "bond_angles_degrees": [99.9, 100.7, 145.5], "iao_charge": -0.74, "iao_charge_in_the_clean_stack": -0.76}], "new_bonds_angstrom": {"Hf2–H251": 2.2, "Hf40–O111": 2.15, "Al123–H251": 1.72}, "broken_bonds_angstrom": {"Hf40–O50": 3.61, "Hf40–O226": 3.41}, "largest_move_of_a_host_atom_angstrom": {"within 5 Å": 0.62, "beyond": 0.77}, "included_correction_for_periodic_images_eV": 0.05}, {"charge": "0", "net_spin_moment_mu_B": 1, "atoms": [{"atom": "H251", "bonds_angstrom": {"Al123": 1.831, "Hf2": 2.106, "Hf15": 2.312}, "bond_angles_degrees": [86.8, 111.8, 135.2], "iao_charge": -0.25}, {"atom": "Hf2", "bonds_angstrom": {"O48": 2.069, "O210": 2.09, "H251": 2.106, "O247": 2.11, "O226": 2.202, "O50": 2.214}, "iao_charge": 1.31, "iao_charge_in_the_clean_stack": 1.58}, {"atom": "Hf40", "bonds_angstrom": {"O90": 1.988, "O104": 2.076, "O179": 2.082, "O47": 2.132, "O89": 2.185, "O226": 2.3}, "iao_charge": 1.58, "iao_charge_in_the_clean_stack": 1.58}, {"atom": "O50", "bonds_angstrom": {"Hf15": 2.043, "Hf17": 2.113, "Hf2": 2.214}, "bond_angles_degrees": [91.0, 102.5, 145.8], "iao_charge": -0.77, "iao_charge_in_the_clean_stack": -0.83}], "new_bonds_angstrom": {"Hf2–H251": 2.11, "Hf15–H251": 2.31, "Al123–H251": 1.83}, "broken_bonds_angstrom": {"Hf40–O50": 2.9}, "largest_move_of_a_host_atom_angstrom": {"within 5 Å": 0.46, "beyond": 0.12}, "hirshfeld_spins": {"Hf2": 0.43, "Hf15": 0.2, "Al123": 0.07}, "hyperfine_couplings_MHz": [{"atom": "Al123", "isotope": "Al-27", "isotropic": 121.7, "principal_values": [114.7, 115.0, 135.5]}, {"atom": "H251", "isotope": "H-1", "isotropic": -59.5, "principal_values": [-76.3, -61.7, -40.4]}, {"atom": "Hf15", "isotope": "Hf-177", "isotropic": 46.5, "principal_values": [34.1, 39.7, 65.5]}, {"atom": "Hf2", "isotope": "Hf-177", "isotropic": -26.1, "principal_values": [-47.6, -24.3, -6.2]}], "localised_orbitals": [{"eV": 3.81, "spin": "up", "filling": 1.0, "share_on_the_near_atoms": 0.87, "largest_shares": {"Hf2": 0.31, "H251": 0.18, "Hf15": 0.13, "O226": 0.06}}], "included_correction_for_periodic_images_eV": 0.0}, {"charge": "−1", "net_spin_moment_mu_B": 0, "atoms": [{"atom": "H251", "bonds_angstrom": {"Hf15": 1.936, "Hf2": 1.956}, "bond_angles_degrees": [101.1], "iao_charge": -0.24}], "new_bonds_angstrom": {"Hf2–H251": 1.96, "Hf15–H251": 1.94}, "largest_move_of_a_host_atom_angstrom": {"within 5 Å": 0.39, "beyond": 0.14}, "localised_orbitals": [{"eV": 3.66, "spin": "both", "filling": 1.0, "share_on_the_near_atoms": 0.79, "largest_shares": {"Al123": 0.27, "Hf2": 0.22, "H251": 0.11, "O201": 0.06}}], "included_correction_for_periodic_images_eV": 0.08}], "hydrogen's_vibrations_in_r²SCAN": {"charge": "+3", "stretches_with_only_that_bond's_atoms_moving_per_cm": [{"bond": "O243–H251", "length_angstrom": 0.996, "with_H": {"harmonic": 3117, "anharmonic_fundamental": 2756}, "with_D": {"harmonic": 2269, "anharmonic_fundamental": 2082}}], "harmonic_modes_of_its_H_with_all_other_atoms_held_per_cm": [759, 1274, 3025], "their_zero_point_energy_eV": {"H": 0.314, "D": 0.222}}, "higher_forms_with_the_passivant": {"charge +3": {"r²SCAN": [{"eV_higher": 0.14, "net_spin_moment_mu_B": 0, "new_bonds_angstrom": {"Hf8–O90": 2.2, "Hf22–O53": 2.48, "Hf40–O111": 2.18, "O50–Al123": 1.86, "O82–H251": 0.97}, "broken_bonds_angstrom": {"Hf8–O82": 3.19, "Hf17–O50": 3.46, "Hf40–O50": 4.92, "Hf40–O226": 2.84}}, {"eV_higher": 0.24, "net_spin_moment_mu_B": 0, "new_bonds_angstrom": {"Hf8–O90": 2.26, "Hf40–O111": 2.23, "O50–Al123": 1.84, "O116–H251": 0.98}, "broken_bonds_angstrom": {"Hf17–O50": 3.47, "Hf40–O50": 4.84, "O116–Al123": 2.38}}, {"eV_higher": 0.74, "net_spin_moment_mu_B": 0, "new_bonds_angstrom": {"Hf8–O90": 2.23, "Hf40–O111": 2.16, "O50–Al123": 1.94, "O50–H251": 0.98}, "broken_bonds_angstrom": {"Hf8–O82": 2.98, "Hf17–O50": 3.69, "Hf40–O50": 5.08}}, {"eV_higher": 0.77, "net_spin_moment_mu_B": 0, "new_bonds_angstrom": {"Hf2–O82": 2.1, "Hf8–O90": 2.25, "Hf22–O53": 2.36, "Hf22–O103": 2.36, "Hf40–O111": 2.47, "O50–Al123": 1.89, "Al131–O244": 1.96, "O210–H251": 0.98}, "broken_bonds_angstrom": {"Hf13–O44": 2.85, "Hf17–O50": 3.55, "Hf40–O50": 4.56, "Al132–O244": 2.87}}, {"eV_higher": 0.93, "net_spin_moment_mu_B": 0, "new_bonds_angstrom": {"Hf8–O90": 2.18, "Hf15–O66": 2.27, "Hf36–O184": 2.43, "Hf40–O111": 2.23, "O50–Al123": 1.89, "O82–H251": 1.0, "O88–Al158": 1.85, "O115–Al126": 2.11, "O116–Al131": 1.78, "Al123–O245": 1.9, "Al128–O195": 2.2, "Al133–O232": 1.86, "Al158–O238": 1.94, "Al162–O191": 2.12}, "broken_bonds_angstrom": {"Hf8–O82": 3.4, "Hf17–O50": 3.06, "Hf28–O184": 3.12, "Hf36–O52": 2.89, "Hf40–O50": 4.62, "O88–Al131": 3.66, "O116–Al123": 2.75, "Al124–O232": 2.71, "Al158–O245": 2.93}}]}, "charge +2": {"r²SCAN": [{"eV_higher": 0.26, "net_spin_moment_mu_B": 1, "new_bonds_angstrom": {"Hf8–O90": 2.18, "Hf15–O245": 2.52, "Hf22–O53": 2.41, "Hf36–O184": 2.4, "Hf40–O111": 2.65, "O50–Al123": 1.93, "O82–H251": 1.02, "O115–Al126": 2.22, "Al123–O245": 1.91, "Al158–O238": 1.85}, "broken_bonds_angstrom": {"Hf8–O82": 2.94, "Hf28–O184": 2.94, "Hf36–O52": 2.94, "Hf40–O50": 4.18, "O116–Al123": 2.53, "Al158–O245": 3.15}}]}, "charge +1": {"HSE06": [{"eV_higher": 0.12, "net_spin_moment_mu_B": 0, "new_bonds_angstrom": {"Hf2–O82": 2.26, "Hf2–O118": 2.06, "Hf2–O238": 2.67, "Hf6–O79": 2.62, "Hf8–O90": 2.2, "Hf8–O179": 2.65, "Hf15–H251": 2.08, "Hf22–O53": 2.34, "Hf22–O103": 2.29, "O115–Al126": 2.23, "Al123–H251": 1.74, "Al131–O244": 1.95}, "broken_bonds_angstrom": {"Hf2–O50": 4.15, "Hf2–O210": 4.05, "Hf8–O82": 3.22, "Hf13–O44": 3.33, "Hf17–O81": 2.85, "Hf27–O192": 2.97, "Hf39–O83": 3.26}}], "r²SCAN": [{"eV_higher": 0.05, "net_spin_moment_mu_B": 0, "new_bonds_angstrom": {"Hf2–O82": 2.26, "Hf2–O118": 2.06, "Hf2–O238": 2.71, "Hf6–O79": 2.58, "Hf8–O90": 2.2, "Hf8–O179": 2.66, "Hf15–H251": 2.07, "Hf22–O53": 2.36, "Hf22–O83": 2.82, "Hf22–O103": 2.29, "Al123–H251": 1.74, "Al131–O244": 1.95}, "broken_bonds_angstrom": {"Hf2–O50": 4.14, "Hf2–O210": 4.02, "Hf8–O82": 3.22, "Hf13–O44": 3.32, "Hf27–O192": 2.93, "Hf39–O83": 3.26}}, {"eV_higher": 0.13, "net_spin_moment_mu_B": 0, "new_bonds_angstrom": {"Hf2–H251": 2.05, "Hf3–O86": 2.4, "Hf8–O90": 2.25, "Hf15–O245": 2.43, "Hf15–H251": 1.98, "Hf36–O184": 2.25, "O50–Al123": 1.96, "O115–Al126": 2.14, "Al123–O245": 1.9, "Al133–O232": 2.12, "Al158–O238": 1.84}, "broken_bonds_angstrom": {"Hf31–O99": 2.96, "Hf36–O52": 3.0, "Hf40–O50": 4.0, "O86–Al161": 2.72, "O96–Al152": 2.35, "O116–Al123": 2.72, "Al158–O245": 3.29}}, {"eV_higher": 2.31, "net_spin_moment_mu_B": 0, "new_bonds_angstrom": {"Hf8–O90": 2.2, "Hf15–O66": 2.55, "Hf15–O245": 2.48, "Hf36–O184": 2.52, "Hf40–O111": 2.66, "O50–Al123": 1.97, "O82–H251": 1.01, "O88–Al158": 1.87, "O115–Al126": 2.11, "O116–Al131": 1.85, "Al123–O245": 1.89, "Al128–O195": 2.22, "Al133–O232": 1.84, "Al158–O238": 1.93, "Al162–O191": 2.1}, "broken_bonds_angstrom": {"Hf8–O82": 3.28, "Hf28–O184": 2.94, "Hf36–O52": 2.85, "Hf40–O50": 4.09, "O88–Al131": 3.86, "O116–Al123": 2.89, "Al124–O232": 2.7, "Al158–O245": 3.13}}]}, "charge 0": {"r²SCAN": [{"eV_higher": 0.38, "net_spin_moment_mu_B": 1, "new_bonds_angstrom": {"Hf2–H251": 2.13, "Hf8–O90": 2.34, "Hf15–H251": 1.99, "O50–Al123": 1.89}, "broken_bonds_angstrom": {"Hf40–O50": 4.16}}, {"eV_higher": 2.55, "net_spin_moment_mu_B": 1, "new_bonds_angstrom": {"O247–H251": 1.06}}]}, "charge −1": {"r²SCAN": [{"eV_higher": 0.29, "net_spin_moment_mu_B": 0, "new_bonds_angstrom": {"Hf15–H251": 1.86, "Al156–H251": 1.78}}, {"eV_higher": 0.56, "net_spin_moment_mu_B": 0, "new_bonds_angstrom": {"Hf2–H251": 2.12, "Hf15–H251": 1.98, "O50–Al123": 1.85}, "broken_bonds_angstrom": {"Hf40–O50": 4.19, "O116–Al123": 2.35}}, {"eV_higher": 0.66, "net_spin_moment_mu_B": 0, "new_bonds_angstrom": {"Hf2–O100": 2.21, "Hf2–H251": 1.9, "Hf15–Al123": 3.27, "Hf15–H251": 1.93, "O115–Al126": 2.15, "Al123–O245": 2.01}, "broken_bonds_angstrom": {"Hf2–O226": 3.46, "Hf40–O50": 3.04, "O96–Al152": 2.43, "O100–Al123": 2.59, "O116–Al123": 2.61}}]}}, "run_times": ["r²SCAN relaxation in our DFT code, 38 runs (249 to 251 atoms): 68 to 1,061 s each on 16 vCPUs (AMD EPYC, Intel Xeon, Intel Xeon 6975P-C).", "search of the defect's forms with the learned potential PET-MAD, 6 runs (249 to 251 atoms): 184 to 508 s each on 16 vCPUs (AMD EPYC, Intel Xeon).", "r²SCAN single point with a search for lower states in our DFT code, 8 runs (249 to 251 atoms): 233 to 792 s each on 16 vCPUs (AMD EPYC, Intel Xeon, Intel Xeon 6975P-C).", "r²SCAN rough single points on the proposed forms in our DFT code, 13 runs (249 to 251 atoms): 78 to 460 s each on 16 vCPUs (AMD EPYC, Intel Xeon, Intel Xeon 6975P-C).", "relaxations with a learned potential, and not DFT, 26 runs (249 to 251 atoms): 6 to 23 s each on one shared H100.", "HSE06 relaxation in our DFT code, 8 runs (249 to 251 atoms): 473 to 2,405 s each on 16 vCPUs (AMD EPYC, AMD EPYC 9755, Intel Xeon).", "HSE06 single point with a search for lower states in our DFT code (250 atoms): 50 s on one H200.", "HSE06 relaxation in our DFT code, 4 runs (249 to 251 atoms): 589 to 1,190 s each on 32 vCPUs (AMD EPYC, Intel Xeon).", "HSE06 single point with a search for lower states in our DFT code, 8 runs (249 to 251 atoms): 928 to 2,681 s each on 32 vCPUs (AMD EPYC, AMD EPYC 9755, Intel Xeon).", "r²SCAN relaxation in our DFT code, 45 runs (250 to 251 atoms): 13 to 43 s each on one H100.", "r²SCAN single point with a search for lower states in our DFT code, 8 runs (250 atoms): 14 to 24 s each on one H100.", "HSE06 relaxation in our DFT code, 8 runs (250 atoms): 20 to 50 s each on one H100.", "HSE06 single point with a search for lower states in our DFT code, 6 runs (250 atoms): 48 to 59 s each on one H100.", "HISS single point with a search for lower states in our DFT code, 5 runs (249 atoms): 851 to 2,491 s each on 32 vCPUs (AMD EPYC, Intel Xeon).", "HISS single point with a search for lower states in our DFT code (250 atoms): 88 s on one H200.", "TASK single point with a search for lower states in our DFT code, 6 runs (249 to 250 atoms): 205 to 1,926 s each on 16 vCPUs (AMD EPYC, Intel Xeon).", "HISS single point with a search for lower states in our DFT code, 6 runs (250 atoms): 61 to 73 s each on one H100.", "TASK single point with a search for lower states in our DFT code, 6 runs (250 atoms): 15 to 24 s each on one H100.", "r²SCAN displacements of hydrogen in our DFT code (250 atoms): 837 s on 16 vCPUs (Intel Xeon 6975P-C)."]}